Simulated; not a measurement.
{"formula": "Ti5B2Bi", "space_group": "I4/mcm", "property": "relaxed structure and formation energy", "method": {"name": "r²SCAN", "program": "our DFT code", "known_error": "On alloys and other crystals with few anions or none in our tests, it missed measured formation enthalpies by 0.05 eV per atom and volumes by 1.5% on average. Its competing phases and elements may have used any of our builds. Put on one zero, their energies agreed within 0.13 meV per atom in nine of ten, but about one magnetic run in fifty ended in another state."}, "notes": ["A learned potential took the relaxation's first steps, and DFT finished it. No distortion of lower symmetry was looked for, except any that an order of spins or orbitals brings, so the crystal may be unstable against one.", "The values with spin–orbit coupling rest on a further run, with no atom moved and the spins started along c. All the others leave it out. In our tests on six compounds, our DFT code and VASP differed by 0.01 eV per atom on average in the coupling's effect on the formation energy.", "The hull is built from a list of measured and predicted phases of these elements, in the same method. Most of those were relaxed by a learned potential and then loosely by DFT, which in a few left the potential's cell as it was.", "In our tests the cohesive energies of 22 transition metals missed by 0.4 eV per atom on average, and a compound carries its elements' errors in proportion.", "Without spin–orbit coupling, which lowers free atoms of Tl, Pb, Bi and Po, the cohesive energy is too high.", "The states at the Fermi level are averaged over about 0.1 eV.", "A label such as Ti1 counts that element's sites, in the structure's order.", "The formation energy is relative to ω-Ti (lower in r²SCAN than its usual form), α-rhombohedral B and rhombohedral Bi.", "Our list of phases has no other structure of this formula, so none was compared.", "r²SCAN can give a metal moments that are too large, or that the real one lacks, and can choose the wrong order."], "values": {"formation_energy_eV_per_atom": -0.454, "energy_above_hull_meV_per_atom": 88, "cohesive_energy_eV_per_atom": 5.21, "band_gap_eV": 0.0, "states_at_fermi_level_per_eV_per_atom": 0.89, "unenhanced_sommerfeld_coefficient_mJ_per_K2_per_mol_of_atoms": 2.11, "density_g_per_cm3": 6.44, "volume_Å3_per_atom": 15.15, "magnetic_order": "ferromagnetic", "kind_of_order_is_decided_in_this_method": true, "net_moment_μB_per_formula_unit": 2.12, "formation_energy_with_spin_orbit_eV_per_atom": -0.442, "band_gap_with_spin_orbit_eV": 0.0, "states_at_fermi_level_with_spin_orbit_per_eV_per_atom": 0.88, "dimensions_of_bonding": 3, "is_polar": false, "nearest_neighbours_Å": {"B–B": 1.96, "Ti–B": 2.34, "Ti–Bi": 2.83}, "neighbours": {"Ti1": "4 B at 2.51 Å, 8 Ti at 2.74 Å and 2 Bi at 3.14 Å", "Ti2": "3 B (2 at 2.34 and 1 at 2.41 Å), 8 Ti at 2.74 to 3.25 Å and 2 Bi at 2.83 Å", "B": "1 B at 1.96 Å and 8 Ti (4 at 2.34, 2 at 2.41 and 2 at 2.51 Å)", "Bi": "10 Ti (8 at 2.83 and 2 at 3.14 Å)"}, "lowest_mixture_of_other_formulas": [{"formula": "Ti6BBi2", "space_group": "P-62m", "share_of_atoms": 0.562, "formation_energy_eV_per_atom": -0.369, "structure_is_by_analogy": true}, {"formula": "TiB", "space_group": "Pnma", "share_of_atoms": 0.375, "formation_energy_eV_per_atom": -0.893, "structure_is_from": "the Materials Project"}, {"formula": "Ti", "share_of_atoms": 0.062}], "energy_above_that_mixture_meV_per_atom": 88}, "structure": {"cell": {"a": 6.211, "c": 12.565}, "sites": [["Ti", "4c", 0, 0, 0], ["Ti", "16l", 0.1731, 0.6731, 0.1183], ["B", "8h", 0.3884, 0.8884, 0], ["Bi", "4a", 0, 0, 0.25]], "relaxed_in": "r²SCAN", "before_relaxation": {"source": "a calculated one from the Alexandria database", "space_group": "I4/mcm", "cell": {"a": 6.22, "c": 12.71}, "sites": [["Ti", "4c", 0, 0, 0], ["Ti", "16l", 0.1747, 0.6747, 0.1161], ["B", "8h", 0.3898, 0.8898, 0], ["Bi", "4a", 0, 0, 0.25]]}}, "run_times": {"relaxation_and_ground_state": ["The learned potential PET-MAD, first guess at the structure, which DFT may not use (16 atoms): 10 s on 4 vCPUs (Intel Xeon).", "Our DFT code, r²SCAN single point, 2 runs (16 atoms): 12 s (200 k-points, light settings) and 17 s (36 k-points, spin-polarised) on 4 vCPUs.", "Our DFT code, r²SCAN single point, 13 runs (spin-polarised): from 11 s (16 atoms, 200 k-points, light settings) to 2.6 min (64 atoms, 128 k-points) on 16 vCPUs, summing to 9.8 min.", "Our DFT code, r²SCAN relaxation, 3 runs (spin-polarised): from 19 s (16 atoms, 147 k-points, 5 steps) to 2.3 min (32 atoms, 98 k-points, 6 steps) on 16 vCPUs (AMD EPYC), summing to 3.5 min.", "Our DFT code, r²SCAN single point with band energies (16 atoms, 8×8×8 k-mesh, bands at 99 k-points, spin-polarised): 38 s on 16 vCPUs (AMD EPYC).", "Our DFT code, r²SCAN single point with density of states (16 atoms, 75 k-points, 600-point k-mesh for the density of states, spin-polarised): 14 s on 16 vCPUs (AMD EPYC).", "Our DFT code, r²SCAN+SOC single point with density of states (16 atoms, 75 k-points, 600-point k-mesh for the density of states): 45 s on 16 vCPUs (AMD EPYC).", "Together these used 4.0 vCPU-hours."]}}